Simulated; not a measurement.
{"formula": "NiP2", "space_group": "C2/c", "property": "relaxed structure and ground state", "method": {"name": "vdW-DF3-opt2", "program": "VASP 6.6.1", "in_general": "The crystal is relaxed with density functional theory in VASP, a plane-wave PAW code, using vdW-DF3-opt2, a nonlocal van der Waals functional, with spin. DFT starts from a learned potential's guess (PET-MAD or PET-OMat) where that lies near the starting structure, and from the starting structure too where the guess goes far. A few collinear magnetic orders are tried wherever a moment survives, and the relaxation keeps the starting symmetry unless such an order lowers it. All this is at 0 K, for perfectly ordered crystals, without zero-point energy, spin–orbit coupling or a Hubbard U. VASP gives the energies, forces and stresses, and our own optimiser moves the atoms and the cell, with the stress corrected for the finite cutoff."}, "structure": {"cell": {"a": 6.404, "b": 5.606, "c": 5.617, "beta": 119.59}, "sites": [["Ni", "4c", 0.25, 0.25, 0], ["P", "8f", 0.1991, 0.1139, 0.3347]], "relaxed_in": "vdW-DF3-opt2", "starting_structure": "a measured one from the Crystallography Open Database", "before_relaxation": {"space_group": "C2/c", "cell": {"a": 6.352, "b": 5.604, "c": 5.621, "beta": 119.62}, "sites": [["Ni", "4c", 0.25, 0.25, 0], ["P", "8f", 0.1995, 0.1153, 0.3361]]}}, "values": {"volume_Å3_per_atom": 14.61, "density_g_per_cm3": 4.57, "formation_energy_eV_per_atom": -0.402, "band_gap_eV": 0.33, "least_direct_gap_eV": 0.36, "magnetic_order": "none"}, "measured": ["Measured at an unlisted temperature: a = 6.352 Å, b = 5.604 Å, c = 5.621 Å and β = 119.62° (Kristallografiya 45, 974, 2000; COD 1526196). The relaxed volume is 0.8% larger. In the measured cell, the relaxed fractional coordinates put every atom within 0.01 Å of its measured place."], "notes_on_the_results": {"notes": ["Relaxed NiP₂: space group C2/c, 6 atoms in the primitive cell, 14.61 Å³ per atom, 4.57 g/cm³", "Neighbours: Ni has 4 P at 2.20 Å [NiP₄ square]. P has 2 Ni at 2.20 Å and 2 P at 2.24 Å. The shortest Ni–Ni distance is 3.04 Å.", "Formation energy: −0.402 eV per atom, from ferromagnetic fcc Ni (space group Fm-3m) and black P (space group Cmce; measured enthalpies start from red P or else from white P, which lies higher).", "Magnetism: no moments survive from a start with parallel spins.", "Band gap (vdW-DF3-opt2): 0.33 eV, indirect, from a point near k = (0.44, 0.2, −0.41) to a point near k = (0.49, 0, −0.61). The least direct gap is 0.36 eV, at a point near k = (0.5, 0, −0.59). Here k is in the reciprocal axes of the conventional cell."]}, "run_times": {"this_calculation": ["VASP, vdW-DF3-opt2 single point, 3 runs (6 atoms): from 54 s (60 k-points, spin-polarised, light settings) to 61 s (256 k-points) on 16 vCPUs, summing to 2.9 min.", "The learned potential PET-OMat, finite-difference Hessian to precondition DFT's relaxation (6 atoms): 5 s on 4 vCPUs (AMD EPYC).", "VASP, vdW-DF3-opt2 relaxation (6 atoms, 120 k-points, 4 steps): 3.1 min on 16 vCPUs (AMD EPYC).", "VASP, vdW-DF3-opt2 single point with band energies (6 atoms, 240 k-points, bands at 688 k-points): 2.2 min on 16 vCPUs (AMD EPYC).", "Together these used 2.2 vCPU-hours."]}}